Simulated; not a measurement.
{"series": "Ti through monolayer 1H-MoS₂ with two S vacancies, one in each face and as close as they can be, under biaxial tension", "what_changes": "the strain", "about": "These values are gathered from the members' own records, and the series may have further members that aren't given here. A pair of members is compared in the methods that have both. The methods disagree on it if two put it in opposite orders, each by more than any stated margin, and it's otherwise too close to tell if one is within that margin. Signs are counted likewise. A percentage is null where the mean size is within the margin. Agreement between methods doesn't show that they're right.", "quantities": [{"quantity": "the barrier for one neutral atom to pass through, from where it lands on the upper face (0 where it falls into the opening; a low one can hide a deep trap, as it leaves out the energy to get away), in eV", "methods_and_checks": ["Plane-wave PAW DFT in our DFT code, on a neutral, free-standing sheet. r²SCAN+rVV10 (in TaS₂ and NbS₂, rev-vdW-DF2) relaxed the minima and paths, which the learned potential PET-MAD-S 1.6 proposed, and the other functionals are single points at its structures. The barriers are unchecked, as we found no measured one for a metal's passage through a known opening. Against related measurements, mostly on supported sheets or bulk crystals, r²SCAN+rVV10 missed two of our marks. Taking a top under the free atom's energy plus 0.3 eV as passable, it gave 4 of 5 reported outcomes (3 of them inferred with DFT's help), but not the only one that was blocked, Au at bilayer silica. For K on graphene it gave a binding 46% (0.46 eV) stronger, and a height just over 7% lower, than those on graphite, against marks of 25% and 7%. It met our marks on 6 bond lengths in graphene's holes (1.2% off on average; 4 are EXAFS fits of N-doped carbon powders) and on adatoms' sites and magnetism (5 of 6 right, but not Co's site). The search can miss a lower path or minimum. A second one, with other random starts and twice the effort, moved 5 of 58 random cases' barriers by over 0.1 eV: one down by 0.4 eV (53%), and four up by 8 to 14%. Another learned potential led DFT to a barrier over 0.1 eV lower in 2 of 27 (by 4 to 5%), and to such a deeper minimum in 1 of 28 (by 7% of its binding). Cells about twice as large moved 10 barriers by 0.05 eV on average (1.5% of their mean, but 45% of the smallest), and their binding energies by up to 7%, though the cases that depend most on the k-mesh weren't among them. In 4 cases VASP, on the same structures, differed by up to 0.02 eV in the barrier (at most 8%) and up to 0.13 eV in the binding energy (29% of that one)."], "members": [{"member": "0%", "r²SCAN+rVV10": 3.74, "HSE06+rVV10": 3.74, "rev-vdW-DF2": 3.5, "RPBE": 3.79}, {"member": "2%", "r²SCAN+rVV10": 2.78, "HSE06+rVV10": 2.7, "rev-vdW-DF2": 2.61, "RPBE": 2.87}, {"member": "4%", "note": "In r²SCAN+rVV10 the opening holds the atom 2.5 eV more tightly than the perfect sheet does, so getting away costs more than passing.", "r²SCAN+rVV10": 1.94, "HSE06+rVV10": 1.73, "rev-vdW-DF2": 1.83, "RPBE": 2.09}, {"member": "6%", "note": "In r²SCAN+rVV10 the cell's moment is 0 μB at the upper landing and 2 at the top, so the barrier assumes that the spin changes freely on the way. In r²SCAN+rVV10 the opening holds the atom 2.4 eV more tightly than the perfect sheet does, so getting away costs more than passing. The program couldn't confirm that the top is a first-order saddle.", "r²SCAN+rVV10": 1.14, "HSE06+rVV10": 1.12, "rev-vdW-DF2": 0.88, "RPBE": 1.2}], "agreement": {"margin": 0.1, "all methods": {"on_each_member's_sign": {"agree": 4, "disagree": 0}, "on_each_pair's_order": {"agree": 6, "disagree": 0}}, "HSE06+rVV10 against r²SCAN+rVV10": {"on_each_member's_sign": {"agree": 4, "disagree": 0}, "on_each_pair's_order": {"agree": 6, "disagree": 0}, "mean_difference": -0.0775, "mean_absolute_difference_as_percent_of_the_mean_size": 3.2, "mean_absolute_difference_in_changes_between_members_as_percent_of_their_mean_size": 8.0}, "rev-vdW-DF2 against r²SCAN+rVV10": {"on_each_member's_sign": {"agree": 4, "disagree": 0}, "on_each_pair's_order": {"agree": 6, "disagree": 0}, "mean_difference": -0.195, "mean_absolute_difference_as_percent_of_the_mean_size": 8.1, "mean_absolute_difference_in_changes_between_members_as_percent_of_their_mean_size": 6.0}, "RPBE against r²SCAN+rVV10": {"on_each_member's_sign": {"agree": 4, "disagree": 0}, "on_each_pair's_order": {"agree": 6, "disagree": 0}, "mean_difference": 0.0875, "mean_absolute_difference_as_percent_of_the_mean_size": 3.6, "mean_absolute_difference_in_changes_between_members_as_percent_of_their_mean_size": 3.8}}}, {"quantity": "the atom's binding energy in the deepest minimum that was found at the opening with the sheet's atoms in their places, from the free atom (positive where it binds), in eV", "methods_and_checks": ["Plane-wave PAW DFT in our DFT code, on a neutral, free-standing sheet. r²SCAN+rVV10 (in TaS₂ and NbS₂, rev-vdW-DF2) relaxed the minima and paths, which the learned potential PET-MAD-S 1.6 proposed, and the other functionals are single points at its structures. The barriers are unchecked, as we found no measured one for a metal's passage through a known opening. Against related measurements, mostly on supported sheets or bulk crystals, r²SCAN+rVV10 missed two of our marks. Taking a top under the free atom's energy plus 0.3 eV as passable, it gave 4 of 5 reported outcomes (3 of them inferred with DFT's help), but not the only one that was blocked, Au at bilayer silica. For K on graphene it gave a binding 46% (0.46 eV) stronger, and a height just over 7% lower, than those on graphite, against marks of 25% and 7%. It met our marks on 6 bond lengths in graphene's holes (1.2% off on average; 4 are EXAFS fits of N-doped carbon powders) and on adatoms' sites and magnetism (5 of 6 right, but not Co's site). The search can miss a lower path or minimum. A second one, with other random starts and twice the effort, moved 5 of 58 random cases' barriers by over 0.1 eV: one down by 0.4 eV (53%), and four up by 8 to 14%. Another learned potential led DFT to a barrier over 0.1 eV lower in 2 of 27 (by 4 to 5%), and to such a deeper minimum in 1 of 28 (by 7% of its binding). Cells about twice as large moved 10 barriers by 0.05 eV on average (1.5% of their mean, but 45% of the smallest), and their binding energies by up to 7%, though the cases that depend most on the k-mesh weren't among them. In 4 cases VASP, on the same structures, differed by up to 0.02 eV in the barrier (at most 8%) and up to 0.13 eV in the binding energy (29% of that one)."], "members": [{"member": "0%", "r²SCAN+rVV10": 4.83, "HSE06+rVV10": 4.86, "rev-vdW-DF2": 5.23, "RPBE": 4.45}, {"member": "2%", "r²SCAN+rVV10": 5.1, "HSE06+rVV10": 5.15, "rev-vdW-DF2": 5.48, "RPBE": 4.7}, {"member": "4%", "r²SCAN+rVV10": 5.43, "HSE06+rVV10": 5.51, "rev-vdW-DF2": 5.78, "RPBE": 5.0}, {"member": "6%", "note": "The program couldn't confirm that the top is a first-order saddle.", "r²SCAN+rVV10": 5.82, "HSE06+rVV10": 6.3, "rev-vdW-DF2": 5.7, "RPBE": 5.01}], "agreement": {"margin": 0.1, "all methods": {"on_each_member's_sign": {"agree": 4, "disagree": 0}, "on_each_pair's_order": {"agree": 5, "disagree": 0, "too_close_to_tell": 1}}, "HSE06+rVV10 against r²SCAN+rVV10": {"on_each_member's_sign": {"agree": 4, "disagree": 0}, "on_each_pair's_order": {"agree": 6, "disagree": 0}, "mean_difference": 0.16, "mean_absolute_difference_as_percent_of_the_mean_size": 3.0, "mean_absolute_difference_in_changes_between_members_as_percent_of_their_mean_size": 41.8}, "rev-vdW-DF2 against r²SCAN+rVV10": {"on_each_member's_sign": {"agree": 4, "disagree": 0}, "on_each_pair's_order": {"agree": 5, "disagree": 0, "too_close_to_tell": 1}, "mean_difference": 0.253, "mean_absolute_difference_as_percent_of_the_mean_size": 5.9, "mean_absolute_difference_in_changes_between_members_as_percent_of_their_mean_size": 48.2}, "RPBE against r²SCAN+rVV10": {"on_each_member's_sign": {"agree": 4, "disagree": 0}, "on_each_pair's_order": {"agree": 5, "disagree": 0, "too_close_to_tell": 1}, "mean_difference": -0.505, "mean_absolute_difference_as_percent_of_the_mean_size": 9.5, "mean_absolute_difference_in_changes_between_members_as_percent_of_their_mean_size": 40.0}}}]}